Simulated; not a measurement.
{"formula": "Ni12InSn3", "space_group": "P4/mmm", "property": "orbital make-up of the electronic states", "method": {"name": "r²SCAN, with Löwdin's projections of the states", "program": "our DFT code", "known_error": "In our tests on 61 crystals, our DFT code and VASP agreed within 0.05 eV on a centre and 1 point on a share nine times in ten, but another choice of orbitals often changes a share by 10 to 60% of itself, and typically moves a centre by 0.1 eV, or by 0.3 for an early metal's d and 0.7 for a metal's p."}, "notes": ["Our DFT code projects the states on free atoms' orbitals, made orthogonal by Löwdin's method, and our own script averages over energy, so counts and shares are approximate.", "A shell's centre is the mean energy of the middle 80% of its filled states, over all its element's atoms, and its marks are the means around their 10% and 90% points. Its count includes its share of the bonds, so a formally empty shell has one too.", "Energies are from the Fermi level, and states are counted down to −12 eV, or −17 for In 5s, In 5p, Sn 5s and Sn 5p. A shell may have gaps between its marks, so its centre is a mean and needn't be a level. Weight in a distant band can pull a mark far out, and the centre too.", "Densities of states are of both spins, and are converged to about 5%, except beside narrow peaks and in dips. Those at the Fermi level are averaged over about 0.1 eV, so beside a steep edge they take in its tail.", "The rest of the states lies in shells that aren't named, such as most elements' outer s, or in no orbital, as between the atoms. Most metals' empty p shells aren't projected on, so their neighbours' counts and shares take in part of that weight.", "These states are calculated without spin–orbit coupling, which would split In 5p and Sn 5p."], "caution": "The crystal's structure or ground state is in some doubt; see the notes after the results.", "values": {"filled_shells": {"Ni 3d": {"electrons_per_atom": 8.9, "centre_eV": -1.75, "lower_mark_eV": -3.4, "upper_mark_eV": -0.6}, "In 5s": {"electrons_per_atom": 1.3, "centre_eV": -6.59, "lower_mark_eV": -9.0, "upper_mark_eV": -1.9}, "In 5p": {"electrons_per_atom": 2.5, "centre_eV": -4.04, "lower_mark_eV": -7.3, "upper_mark_eV": -1.7}, "Sn 5s": {"electrons_per_atom": 1.5, "centre_eV": -8.48, "lower_mark_eV": -10.6, "upper_mark_eV": -2.8}, "Sn 5p": {"electrons_per_atom": 2.9, "centre_eV": -4.52, "lower_mark_eV": -7.2, "upper_mark_eV": -2.1}}, "states_at_the_fermi_level_per_eV_per_atom": 0.63, "mean_states_per_eV_per_atom_in_ranges_from_the_fermi_level": {"−1.5 to 0 eV": 2.23, "−0.3 to 0 eV": 0.86, "0 to 0.3 eV": 0.43, "0 to 1.5 eV": 0.43}, "shares_at_the_fermi_level_percent": {"Ni 3d": 91, "Sn 5p": 3, "Sn 5s": 1, "In 5s": 1, "In 5p": 1, "the rest": 3}, "states_at_the_fermi_level_per_eV_per_atom_of_its_element": {"Ni 3d": 0.76, "In 5s": 0.098, "In 5p": 0.078, "Sn 5s": 0.041, "Sn 5p": 0.088}}, "structure": {"cell": {"a": 3.691, "c": 14.758}, "sites": [["Ni", "1a", 0, 0, 0], ["Ni", "1b", 0, 0, 0.5], ["Ni", "2g", 0, 0, 0.251], ["Ni", "4i", 0, 0.5, 0.1258], ["Ni", "4i", 0, 0.5, 0.3751], ["In", "1c", 0.5, 0.5, 0], ["Sn", "1d", 0.5, 0.5, 0.5], ["Sn", "2h", 0.5, 0.5, 0.2499]], "relaxed_in": "r²SCAN", "starting_structure": "a calculated one from the Alexandria database"}, "ground_state": {"method": "r²SCAN", "program": "our DFT code", "energy_above_hull_meV_per_atom": 23, "magnetic_order": "ferromagnetic", "kind_of_order_is_decided_in_this_method": false}, "notes_on_the_results": {"notes": ["Within 1.5 eV of the Fermi level the density of states, per eV and atom and averaged over about 0.1 eV, is highest (4.00) at −1.15 eV. It stays above half of that from −1.38 to −0.63 eV. Within 1.5 eV of the Fermi level it is lowest (0.29) at +0.30 eV.", "The remaining notes are on the crystal's structure and ground state.", "The magnetic order is undecided, since the lowest states are too close to rank with confidence. DFT often gives a metal weak moments that the real one lacks, so this one's may not be real."]}, "run_times": {"this_property": ["Our DFT code, r²SCAN single point with density of states (16 atoms, 300 k-points, 1,620-point k-mesh for the density of states, spin-polarised): 2.5 min on 16 vCPUs (Intel Xeon)."]}}